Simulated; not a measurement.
{"formula": "CsSrF3", "space_group": "Pm-3m", "property": "infrared spectrum", "method": {"name": "r²SCAN, from the harmonic vibrations at Γ and the Born charges", "program": "dft", "known_error": "In our tests of r²SCAN on 200 measured infrared and Raman lines of 41 crystals, half of the frequencies were within 1.6% and nine in ten within 7%, soft ones worst, but no intensity was compared with a measurement."}, "notes": ["By symmetry, the optical modes are 3T1u, seen in infrared spectra alone; and T2u, seen in neither.", "Only a few kinds of bond are examined in naming a mode's motion, so it may also stretch others.", "The lines are at their harmonic, transverse frequencies. Stability away from Γ wasn't calculated. Intensities are areas, averaged over directions and for a mole of the formula as it's written. A relative one has the largest as 100, and is null where symmetry forbids the line. Only the main shares of the kinetic energy are given.", "The remaining notes are on the crystal's structure and ground state.", "The gap of a halide in r²SCAN is typically 25 to 35% too narrow, by our tests."], "structure": {"cell": {"a": 4.763}, "sites": [["Cs", "1a", 0, 0, 0], ["Sr", "1b", 0.5, 0.5, 0.5], ["F", "3c", 0, 0.5, 0.5]], "relaxed_in": "r²SCAN", "starting_structure": "a calculated one from the Materials Project"}, "values": {"infrared_active_lines": 3, "strongest_line_cm-1": 355, "its_intensity_km_per_mol": 533, "total_intensity_km_per_mol": 979, "highest_polar_longitudinal_frequency_cm-1": 417, "lines": [{"frequency_cm-1": 42, "symmetry": "T1u", "relative_intensity": 37, "raman_active": false, "kinetic_energy": "Cs 46%, F 42%"}, {"frequency_cm-1": 62, "symmetry": "T2u", "relative_intensity": null, "raman_active": false, "kinetic_energy": "F 100%"}, {"frequency_cm-1": 119, "symmetry": "T1u", "relative_intensity": 46, "raman_active": false, "kinetic_energy": "F 52%, Sr 42%"}, {"frequency_cm-1": 355, "symmetry": "T1u", "relative_intensity": 100, "raman_active": false, "kinetic_energy": "F 86%", "motion": "stretches Sr–F"}]}, "ground_state": {"method": "r²SCAN", "program": "dft", "energy_above_hull_meV_per_atom": 18, "magnetic_order": "none"}, "notes_on_the_results": {"notes": ["The Born charges, as means over directions and each element's atoms, are 1.28 for Cs, 2.43 for Sr and −1.24 for F. A line's dipole needn't follow from the mean Born charges, since their principal values run from −1.65 to −1.03 for F. A flat surface's strongest phonon polariton, at which the permittivity is −1, lies at 396 cm⁻¹."]}, "run_times": {"this_property": ["r²SCAN DFPT Γ-point phonons, permittivity and Born charges with their ground state (5 atoms, 5×5×5 k-mesh, further k-points of its own for the field's response): 23 s on 4 vCPUs (Intel Xeon)."]}}